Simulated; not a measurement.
{"formula": "Fe2NiPt9", "space_group": "P4/mmm", "property": "relaxed structure and formation energy", "method": {"name": "r²SCAN", "program": "our DFT code", "known_error": "On magnetic metals in our tests, it missed measured formation enthalpies by 0.08 eV per atom and volumes by 2% on average. Its competing phases and elements may have used any of our builds. Put on one zero, their energies agreed within 0.13 meV per atom in nine of ten, but about one magnetic run in fifty ended in another state."}, "notes": ["A learned potential took the relaxation's first steps, and DFT finished it. No distortion of lower symmetry was looked for, except any that an order of spins or orbitals brings, so the crystal may be unstable against one.", "The values with spin–orbit coupling rest on a further run, with no atom moved and the spins started along c. All the others leave it out. In our tests on six compounds, our DFT code and VASP differed by 0.01 eV per atom on average in the coupling's effect on the formation energy.", "The hull is built from a list of measured and predicted phases of these elements, in the same method. Most of those were relaxed by a learned potential and then loosely by DFT, which in a few left the potential's cell as it was.", "In our tests the cohesive energies of 22 transition metals missed by 0.4 eV per atom on average, and a compound carries its elements' errors in proportion.", "The states at the Fermi level are averaged over about 0.1 eV.", "A label such as Pt1 counts that element's sites, in the structure's order.", "The formation energy is relative to ferromagnetic bcc Fe, ferromagnetic fcc Ni and fcc Pt.", "Our list of phases has no other structure of this formula, so none was compared.", "r²SCAN puts the magnetic metals Cr, Fe and Co too low in energy beside many of their compounds, so one that has been made can seem unstable, most of all where that element is among its competing phases. In our tests, the formation energies of CoSb, Co₂P, Zr₂Co, HfCo₂, FeGe, FeSi and Cr₃Si lay about 0.1 to 0.2 eV per atom above measured ones, but those of Pt's alloys with Cr or Fe (CrPt₃, FePt, FePt₃ and Fe₃Pt) lay about as far below.", "r²SCAN can give a metal moments that are too large, or that the real one lacks, and can choose the wrong order."], "structure": {"cell": {"a": 3.88, "c": 11.592}, "sites": [["Fe", "2g", 0, 0, 0.3285], ["Ni", "1a", 0, 0, 0], ["Pt", "1c", 0.5, 0.5, 0], ["Pt", "2e", 0, 0.5, 0.5], ["Pt", "2h", 0.5, 0.5, 0.3334], ["Pt", "4i", 0, 0.5, 0.167]], "relaxed_in": "r²SCAN", "before_relaxation": {"source": "a calculated one from the Alexandria database", "space_group": "P4/mmm", "cell": {"a": 3.907, "c": 11.701}, "sites": [["Fe", "2g", 0, 0, 0.3289], ["Ni", "1a", 0, 0, 0], ["Pt", "1c", 0.5, 0.5, 0], ["Pt", "2e", 0, 0.5, 0.5], ["Pt", "2h", 0.5, 0.5, 0.3337], ["Pt", "4i", 0, 0.5, 0.167]]}}, "values": {"formation_energy_eV_per_atom": -0.231, "energy_above_hull_meV_per_atom": 13, "cohesive_energy_eV_per_atom": 5.66, "band_gap_eV": 0.0, "states_at_fermi_level_per_eV_per_atom": 0.75, "unenhanced_sommerfeld_coefficient_mJ_per_K2_per_mol_of_atoms": 1.78, "density_g_per_cm3": 18.33, "volume_Å3_per_atom": 14.54, "magnetic_order": "ferromagnetic", "kind_of_order_is_decided_in_this_method": true, "net_moment_μB_per_formula_unit": 10.77, "formation_energy_with_spin_orbit_eV_per_atom": -0.215, "band_gap_with_spin_orbit_eV": 0.0, "states_at_fermi_level_with_spin_orbit_per_eV_per_atom": 0.76, "dimensions_of_bonding": 3, "is_polar": false, "nearest_neighbours_Å": {"Fe–Pt": 2.7, "Ni–Pt": 2.74, "Pt–Pt": 2.74}, "neighbours": {"Fe": "12 Pt (4 at 2.70, 4 at 2.74 and 4 at 2.78 Å) [cuboctahedron]", "Ni": "12 Pt at 2.74 Å [cuboctahedron]", "Pt1": "8 Pt at 2.74 Å and 4 Ni at 2.74 Å [cuboctahedron]", "Pt2": "8 Pt at 2.74 Å and 4 Fe at 2.78 Å [cuboctahedron]", "Pt3": "8 Pt at 2.74 Å and 4 Fe at 2.74 Å [cuboctahedron]", "Pt4": "2 Fe at 2.70 Å, 8 Pt at 2.74 Å and 2 Ni at 2.74 Å [cuboctahedron]"}, "shortest_distances_of_other_pairs_Å": {"Fe–Ni": 3.81, "Fe–Fe": 3.88, "Ni–Ni": 3.88}, "lowest_mixture_of_other_formulas": [{"formula": "FePt5", "space_group": "Cmmm", "share_of_atoms": 0.5, "formation_energy_eV_per_atom": -0.225, "structure_is_from": "OQMD"}, {"formula": "FeNiPt4", "space_group": "Cmmm", "share_of_atoms": 0.5, "formation_energy_eV_per_atom": -0.264, "structure_is_by_analogy": true}], "energy_above_that_mixture_meV_per_atom": 13}, "run_times": {"relaxation_and_ground_state": ["The learned potential PET-OMat, first guess at the structure, which DFT may not use (12 atoms): 11 s on 4 vCPUs (AMD EPYC).", "Our DFT code, r²SCAN single point, 4 runs (12 atoms): from 13 s (256 k-points, light settings) to 37 s (256 k-points, spin-polarised, light settings) on 4 vCPUs (AMD EPYC), summing to 91 s.", "Our DFT code, r²SCAN single point, 12 runs (spin-polarised): from 15 s (12 atoms, 486 k-points) to 84 s (48 atoms, 64 k-points, light settings) on 16 vCPUs, summing to 8.2 min.", "Our DFT code, r²SCAN relaxation, 6 runs (spin-polarised): from 19 s (12 atoms, 256 k-points, 5 steps) to 2.2 min (24 atoms, 270 k-points, 6 steps) on 16 vCPUs (AMD EPYC), summing to 5.5 min.", "Our DFT code, r²SCAN single point (12 atoms, 256 k-points, spin-polarised, light settings): 71 s on 4 vCPUs (AMD EPYC).", "Our DFT code, r²SCAN single point, 2 runs (24 atoms, 128 k-points, spin-polarised, light settings): 47 to 68 s each on 16 vCPUs (AMD EPYC).", "Our DFT code, r²SCAN single point with band energies (12 atoms, 486 k-points, bands at 126 k-points, spin-polarised): 29 s on 16 vCPUs (AMD EPYC).", "Our DFT code, r²SCAN single point with density of states (12 atoms, 128 k-points, 1,024-point k-mesh for the density of states, spin-polarised): 18 s on 16 vCPUs (AMD EPYC).", "Our DFT code, r²SCAN+SOC single point with density of states (12 atoms, 128 k-points, 1,024-point k-mesh for the density of states): 60 s on 16 vCPUs (AMD EPYC).", "Together these used 4.8 vCPU-hours."]}}